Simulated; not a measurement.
{"formula": "Ce2NiB10", "space_group": "Pbam", "property": "Bader charges", "method": {"name": "r²SCAN, with Bader's analysis of the density", "program": "our DFT code", "known_error": "In our tests on over 100 crystals, our DFT code's and VASP's mean charges of an element differed by 0.01 e in the median, and by about 0.3 e at most, in perchlorates, where our DFT code's match a calculation with all the electrons."}, "notes": ["A Bader charge is not an oxidation state: in a salt it's usually smaller, and in an alloy it also counts how the atoms share the space.", "Our own script averages the atoms' charges, and gives any maximum of the density on a bond between two like atoms of a non-metal or metalloid to those atoms.", "Electrons between the atoms, as in an electride, count as an atom's unless the density has a maximum there.", "The remaining notes are on the crystal's structure and ground state.", "r²SCAN leaves the 4f electron of trivalent Ce at the Fermi level, which can make an insulator a metal. A partly filled 4f shell has several states in r²SCAN, and a calculation can end in one that is up to 0.1 eV per atom above the lowest.", "r²SCAN can give a metal moments that are too large, or that the real one lacks, and can choose the wrong order."], "values": {"mean_charges_e": {"Ce": 1.73, "Ni": -0.01, "B": -0.34}, "mean_basin_volumes_Å3": {"Ce": 17.7, "Ni": 10.9, "B": 8.4}}, "structure": {"cell": {"a": 5.604, "b": 11.15, "c": 4.168}, "sites": [["Ce", "4g", 0.1866, 0.3622, 0], ["Ni", "2b", 0, 0, 0.5], ["B", "4h", 0.031, 0.187, 0.5], ["B", "4h", 0.1266, 0.5407, 0.5], ["B", "4h", 0.1579, 0.6977, 0.5], ["B", "8i", 0.1993, 0.1135, 0.1996]], "relaxed_in": "r²SCAN", "starting_structure": "a measured one from the Crystallography Open Database"}, "ground_state": {"method": "r²SCAN", "program": "our DFT code", "energy_above_hull_meV_per_atom": 0, "magnetic_order": "ferromagnetic"}, "run_times": {"this_property": ["Our DFT code, r²SCAN single point with Bader charges (26 atoms, 360 k-points, spin-polarised): 3.1 min on 16 vCPUs (AMD EPYC)."]}}